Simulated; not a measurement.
{"formula": "MgFeGa4", "space_group": "Pmma", "property": "relaxed structure and formation energy", "method": {"name": "r²SCAN", "program": "dft", "known_error": "On magnetic metals in our tests, it missed measured formation enthalpies by 0.08 eV per atom and volumes by 2% on average. Its competing phases and elements may have used any of our builds. Put on one zero, their energies agreed within 0.13 meV per atom in nine of ten, but about one magnetic run in fifty ended in another state."}, "notes": ["The hull is built from a list of measured and predicted phases of these elements, in the same method. Most of those were relaxed by a learned potential and then loosely by DFT, which in a few left the potential's cell as it was.", "In our tests the cohesive energies of 22 transition metals missed by 0.4 eV per atom on average, and a compound carries its elements' errors in proportion.", "The states at the Fermi level are averaged over about 0.1 eV.", "A label such as Ga1 counts that element's sites, in the structure's order.", "The formation energy is relative to hcp Mg, ferromagnetic bcc Fe and α-Ga.", "Our list of phases has no other structure of this formula, so none was compared.", "r²SCAN puts the magnetic metals Cr, Fe and Co too low in energy beside many of their compounds, so one that has been made can seem unstable, most of all where that element is among its competing phases. In our tests, the formation energies of CoSb, Co₂P, Zr₂Co, HfCo₂, FeGe, FeSi and Cr₃Si lay about 0.1 to 0.2 eV per atom above measured ones, but those of Pt's alloys with Cr or Fe (CrPt₃, FePt, FePt₃ and Fe₃Pt) lay about as far below.", "r²SCAN can give a metal moments that are too large, or that the real one lacks, and can choose the wrong order."], "values": {"formation_energy_eV_per_atom": -0.075, "energy_above_hull_meV_per_atom": 56, "cohesive_energy_eV_per_atom": 3.03, "band_gap_eV": 0.0, "states_at_fermi_level_per_eV_per_atom": 0.24, "unenhanced_sommerfeld_coefficient_mJ_per_K2_per_mol_of_atoms": 0.56, "density_g_per_cm3": 6.21, "volume_Å3_per_atom": 16.0, "magnetic_order": "antiferromagnetic", "kind_of_order_is_decided_in_this_method": true, "net_moment_μB_per_formula_unit": 0.0, "dimensions_of_bonding": 3, "is_polar": false, "nearest_neighbours_Å": {"Fe–Ga": 2.38, "Mg–Fe": 2.71}, "neighbours": {"Mg": "1 Fe at 2.71 Å, 10 Ga (2 at 2.88, 4 at 2.93 and 4 at 3.11 Å) and 2 Mg at 3.46 Å", "Fe": "8 Ga (2 at 2.38 and 6 at 2.52 Å) and 1 Mg at 2.71 Å", "Ga1": "2 Fe at 2.38 Å (180° apart) and 8 Ga (4 at 2.73 and 4 at 2.82 Å)", "Ga2": "2 Fe at 2.52 Å, 6 Ga (4 at 2.73 and 2 at 2.95 Å) and 2 Mg at 2.88 Å", "Ga3": "2 Fe at 2.52 Å, 4 Ga (1 at 2.65, 2 at 2.82 and 1 at 2.95 Å) and 4 Mg (2 at 2.93 and 2 at 3.11 Å)"}, "shortest_distances_of_other_pairs_Å": {"Fe–Fe": 3.46}, "lowest_mixture_of_other_formulas": [{"formula": "MgGa2", "space_group": "P6_3/mmc", "share_of_atoms": 0.464, "formation_energy_eV_per_atom": -0.149, "structure_is_from": "the Materials Project"}, {"formula": "FeGa3", "space_group": "P4_2/mnm", "share_of_atoms": 0.381, "formation_energy_eV_per_atom": -0.103, "structure_is_from": "the Materials Project"}, {"formula": "MgFe6Ga6", "space_group": "Immm", "share_of_atoms": 0.155, "formation_energy_eV_per_atom": -0.143, "structure_is_from": "OQMD"}], "energy_above_that_mixture_meV_per_atom": 56}, "structure": {"cell": {"a": 8.108, "b": 3.459, "c": 6.846}, "sites": [["Mg", "2e", 0.25, 0, 0.4225], ["Fe", "2e", 0.25, 0, 0.8183], ["Ga", "2a", 0, 0, 0], ["Ga", "2f", 0.25, 0.5, 0.0864], ["Ga", "4j", 0.0565, 0.5, 0.6813]], "relaxed_in": "r²SCAN", "before_relaxation": {"source": "a guess, made by putting other elements into a known structure and scaling its cell", "space_group": "Pmma", "cell": {"a": 7.918, "b": 3.788, "c": 6.551}, "sites": [["Mg", "2e", 0.25, 0, 0.4088], ["Fe", "2e", 0.25, 0, 0.809], ["Ga", "2a", 0, 0, 0], ["Ga", "2f", 0.25, 0.5, 0.0706], ["Ga", "4j", 0.0655, 0.5, 0.6848]]}}, "notes_on_the_results": {"notes": ["DFT reaches this structure both by itself and after a learned potential has taken the relaxation's first steps. No distortion of lower symmetry was looked for, except any that an order of spins or orbitals brings, so the crystal may be unstable against one.", "Its electrons could fill whole bands, but these overlap the next by at least 1.89 eV."]}, "run_times": {"relaxation_and_ground_state": ["The learned potential PET-OMat, first guess at the structure, which DFT may not use (12 atoms): 9 s on 4 vCPUs (AMD EPYC).", "r²SCAN single point, 16 runs (12 atoms): from 14 s (168 k-points, light settings) to 40 s (168 k-points, spin-polarised, light settings) on 4 vCPUs (AMD EPYC), summing to 6.6 min.", "r²SCAN single point, 19 runs (spin-polarised): from 10 s (24 atoms, 96 k-points, light settings) to 30 s (12 atoms, 420 k-points) on 16 vCPUs (AMD EPYC), summing to 4.6 min.", "r²SCAN relaxation, 6 runs (12 atoms, spin-polarised): from 12 s (72 k-points, 2 steps) to 53 s (420 k-points, 5 steps) on 16 vCPUs (AMD EPYC), summing to 2.7 min.", "r²SCAN single point with band energies (12 atoms, 420 k-points, bands at 226 k-points, spin-polarised): 48 s on 16 vCPUs (AMD EPYC).", "Together these used 2.6 vCPU-hours."]}}